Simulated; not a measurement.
{"formula": "Tl2CmP2S7", "space_group": "C2/m", "property": "relaxed structure and formation energy", "method": {"name": "r²SCAN+rVV10", "program": "dft", "known_error": "On compounds of Pa to Cm in our tests, with or without rVV10, it missed over 50 measured formation enthalpies by 0.07 to 0.08 eV per atom and 147 volumes by 2.2% on average."}, "notes": ["DFT took every step of the relaxation. No distortion of lower symmetry was looked for, except any that an order of spins or orbitals brings, so the crystal may be unstable against one.", "The values with spin–orbit coupling rest on a further run, with no atom moved and the spins started along c. All the others leave it out. With Pa to Cm we haven't tested the coupling's effect on the formation energy against measurement, and it can differ much between functionals and between programs.", "The hull is built from a list of measured and predicted phases of these elements, in the same method. Most of those were relaxed by a learned potential and then loosely by DFT, which in a few left the potential's cell as it was.", "In our tests the cohesive energies of Th to Cm missed by up to 1 eV per atom.", "Without spin–orbit coupling, which lowers free atoms of Tl, Pb, Bi and Po, the cohesive energy is too high.", "The density takes Cm's mass number as 247.", "A label such as Tl1 counts that element's sites, in the structure's order.", "Nearly all the compounds of Cm from which the hull is built are copies of like elements' compounds, so a missing competing phase is likelier than usual.", "Curium has no stable isotope, so this crystal is radioactive.", "The gap in r²SCAN+rVV10 is typically 20 to 30% too narrow, by our tests.", "r²SCAN+rVV10 can choose the wrong magnetic order, or give one to a crystal that really has none."], "caution": "Some of these results are doubtful; see the notes after them.", "values": {"formation_energy_eV_per_atom": -0.862, "energy_above_hull_meV_per_atom": 0, "cohesive_energy_eV_per_atom": 3.98, "band_gap_eV": 2.34, "gap_is_direct": false, "least_direct_gap_eV": 2.35, "density_g_per_cm3": 5.23, "volume_Å3_per_atom": 24.91, "magnetic_order": "antiferromagnetic", "kind_of_order_is_decided_in_this_method": false, "net_moment_μB_per_formula_unit": 0.0, "formation_energy_with_spin_orbit_eV_per_atom": -0.827, "band_gap_with_spin_orbit_eV": 2.29, "dimensions_of_bonding": 3, "is_polar": false, "nearest_neighbours_Å": {"P–S": 2.0, "Cm–S": 2.82, "Tl–S": 3.13}, "neighbours": {"Tl1": "10 S at 3.31 to 3.67 Å", "Tl2": "9 S at 3.13 to 3.77 Å", "Cm": "9 S (6 at 2.82 to 2.88 and 3 at 3.50 to 3.53 Å)", "P1": "4 S (1 at 2.03, 2 at 2.04 and 1 at 2.06 Å)", "P2": "3 S (1 at 2.00 and 2 at 2.03 Å) and 1 P at 2.20 Å", "S1": "1 P at 2.06 Å, 3 Cm (1 at 2.88 and 2 at 3.53 Å) and 1 Tl at 3.31 Å", "S2 and S5": "1 P at 2.03 to 2.04 Å, 1 Cm at 2.82 to 2.86 Å and 3 Tl at 3.17 to 3.68 Å", "S3": "1 P at 2.00 Å, 3 Tl (1 at 3.13 and 2 at 3.32 Å) and 1 Cm at 3.50 Å", "S4": "1 P at 2.03 Å, 1 Cm at 2.84 Å and 2 Tl at 3.38 and 3.55 Å"}, "shortest_distances_of_other_pairs_Å": {"Cm–P": 3.38, "Tl–P": 3.5}, "lowest_mixture_of_other_formulas": [{"formula": "Tl4P2S6", "space_group": "Pbca", "share_of_atoms": 0.5, "formation_energy_eV_per_atom": -0.497, "structure_is_from": "the Materials Project"}, {"formula": "CmPS4", "space_group": "I4_1/acd", "share_of_atoms": 0.5, "formation_energy_eV_per_atom": -1.191, "structure_is_by_analogy": true}], "energy_above_that_mixture_meV_per_atom": -18}, "structure": {"cell": {"a": 20.521, "b": 6.628, "c": 9.274, "beta": 108.58}, "sites": [["Tl", "4i", 0.0126, 0, 0.2584], ["Tl", "4i", 0.3189, 0, 0.6874], ["Cm", "4i", 0.3428, 0, 0.1618], ["P", "4i", 0.1644, 0, 0.057], ["P", "4i", 0.4507, 0, 0.5235], ["S", "4i", 0.2186, 0, 0.9048], ["S", "4i", 0.2301, 0, 0.274], ["S", "4i", 0.4781, 0, 0.7504], ["S", "8j", 0.1004, 0.25, 0.5799], ["S", "8j", 0.1017, 0.2461, 0.0195]], "relaxed_in": "r²SCAN+rVV10", "before_relaxation": {"source": "a guess, made by putting other elements into another crystal's structure, with its cell estimated from like compounds, by learned potentials and a fit to DFT's volumes", "space_group": "C2/m", "cell": {"a": 21.928, "b": 6.587, "c": 9.683, "beta": 111.11}, "sites": [["Tl", "4i", 0.0052, 0, 0.2672], ["Tl", "4i", 0.3226, 0, 0.7019], ["Cm", "4i", 0.3361, 0, 0.1574], ["P", "4i", 0.1679, 0, 0.0459], ["P", "4i", 0.4505, 0, 0.5087], ["S", "4i", 0.2169, 0, 0.9015], ["S", "4i", 0.2326, 0, 0.2575], ["S", "4i", 0.465, 0, 0.7245], ["S", "8j", 0.096, 0.251, 0.6016], ["S", "8j", 0.1092, 0.2493, 0.0083]]}}, "notes_on_the_results": {"notes": ["The lowest orders that were compared lie within 1 meV per magnetic atom of each other, so in this method the crystal would order only below about 10 K, if at all, unless other pairs of spins couple more strongly.", "Through its 10 S, Tl1 shares faces with 4 Tl and 2 Cm, edges with 4 P, and corners with 6 Tl, 4 Cm and 2 P. Through its 9 S, Tl2 shares faces with 2 Tl, 2 Cm and 1 P, edges with 2 Tl, 2 Cm and 2 P, and corners with 6 Tl, 1 Cm and 2 P. Through its 9 S, Cm shares faces with 4 Tl, edges with 2 Tl, 2 Cm and 4 P, and corners with 5 Tl, 2 Cm and 1 P. Through its 4 S, P1 shares edges with 4 Tl and 3 Cm, and corners with 2 Tl. Through its 3 S, P2 shares a face with 1 Tl, edges with 2 Tl and 1 Cm, and corners with 2 Tl and 1 Cm.", "The formation energy is relative to hcp Tl, antiferromagnetic distorted double hcp Cm, black P (measured enthalpies usually start from red P or else from white P, which lies higher) and orthorhombic S₈.", "Another structure of this formula, one built by analogy with a form of Tl₂SmP₂S₇, in space group C2/c, lies 4 meV per atom below the crystal, which counts as a tie, and has nearly the same volume.", "The magnetic order is undecided, since the lowest states are too close to rank with confidence.", "The gap depends on the order: in r²SCAN+rVV10 and on the same k-points, another state, with a net moment of 7.0 μB per formula unit, has a gap that is 0.10 eV narrower.", "The band gap is indirect, from a point near k = (0.32, 0, −0.41) to a point near k = (0.73, 0, −0.42). At their nearest, the two edges' k-points lie 0.13 Å⁻¹ apart. The least direct gap lies at a point near k = (0.48, 0, −0.41). Here k is in the reciprocal axes of the conventional cell."]}, "run_times": {"relaxation_and_ground_state": ["r²SCAN+rVV10 single point, 22 runs (spin-polarised): from 27 s (24 atoms, 16 k-points, light settings) to 2.3 min (48 atoms, 40 k-points, light settings) on 16 vCPUs (Intel Xeon), summing to 23 min.", "r²SCAN+rVV10 relaxation, 4 runs (24 atoms, spin-polarised): from 65 s (16 k-points, 2 steps) to 6.9 min (16 k-points, 16 steps) on 16 vCPUs (Intel Xeon), summing to 14 min.", "r²SCAN+rVV10 single point with band energies, 5 runs (24 atoms, spin-polarised): from 80 s (64 k-points, bands at 47 k-points) to 3.5 min (64 k-points, bands at 52 k-points) on 16 vCPUs, summing to 12 min.", "r²SCAN+rVV10+SOC single point with band energies (24 atoms, 15 k-points, bands at 12 k-points): 2.1 min on 16 vCPUs (AMD EPYC).", "Together these used 14 vCPU-hours."]}}